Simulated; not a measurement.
{"formula": "ZrFe5P3", "space_group": "Pnma", "property": "surface energy and work function", "of": {"face": "(0 0 1)", "termination": "P, with Fe at 0.18 Å and Fe at 0.39 Å beneath it as cut"}, "method": {"name": "r²SCAN on a slab", "program": "dft"}, "notes": ["The cut breaks 18.9 Fe–Fe (2.71 to 2.80 Å), 14.2 Fe–P (2.20 to 2.36 Å), 14.2 Zr–Fe (3.05 to 3.08 Å) and 9.5 Zr–P (2.77 Å) bonds per nm², for the two new faces together.", "The slab is bare and stoichiometric. A learned potential (PET-OMat) chose its cut and starting positions, from which r²SCAN relaxed it.", "The remaining notes are on the crystal's structure and ground state.", "r²SCAN puts the magnetic metals Cr, Fe and Co too low in energy beside many of their compounds, so one that has been made can seem unstable, most of all where that element is among its competing phases.", "r²SCAN can give a metal moments that are too large, or that the real one lacks, and can choose the wrong order."], "caution": "Some of these results are doubtful; see the notes after them.", "structure": {"cell": {"a": 11.786, "b": 3.591, "c": 10.334}, "sites": [["Zr", "4c", 0.2032, 0.25, 0.076], ["Fe", "4c", 0.1782, 0.25, 0.7777], ["Fe", "4c", 0.2033, 0.25, 0.3691], ["Fe", "4c", 0.4303, 0.25, 0.961], ["Fe", "4c", 0.4899, 0.25, 0.5934], ["Fe", "4c", 0.4857, 0.25, 0.2057], ["P", "4c", 0.1158, 0.25, 0.5698], ["P", "4c", 0.3745, 0.25, 0.7592], ["P", "4c", 0.3957, 0.25, 0.4066]], "relaxed_in": "r²SCAN", "starting_structure": "a calculated one from the Materials Cloud three-dimensional crystals database, as copied in the data set Massive Atomic Diversity", "slab": {"atoms": 72, "thickness_A": 20.7, "surface_cell": {"a": 3.59, "b": 11.79, "gamma": 90.0}}}, "values": {"surface_energy_J_per_m2": null, "work_function_eV": null}, "ground_state": {"method": "r²SCAN", "program": "dft", "energy_above_hull_meV_per_atom": 15, "magnetic_order": "antiferromagnetic"}, "notes_on_the_results": {"notes": ["Those differ slightly, which adds to the error of any difference between the runs, and can by itself fail a check.", "The slab, or the cell that it's set against, may not have kept the crystal's state of spins and orbitals. So its figures are unreliable, and none is given as a value.", "The remaining notes are on the crystal's structure and ground state.", "The crystal lies 15 meV per atom above another structure of this formula, one from our own calculations in space group P2_1/m.", "In its magnetic order, a distortion shifts atoms by up to 0.06 Å, which is averaged out in the structure that is given."], "on_the_method": {"known_error": "None applies, since it gives no value."}}, "run_times": {"this_property": ["The learned potential PET-OMat, first guess at the structure, which DFT may not use (36 atoms): 14 s on 4 vCPUs (AMD EPYC).", "The learned potential PET-OMat, screening and relaxations of candidate slabs, 4 runs: from 80 s (at most 96 atoms, 1 face) to 2.5 min (at most 117 atoms, 5 faces) on 16 vCPUs (AMD EPYC), summing to 8.1 min.", "r²SCAN relaxation in a fixed cell, 5 runs (spin-polarised, cell with vacuum): from 11 min (36 atoms, 44 k-points, 9 steps) to 44 min (72 atoms, 44 k-points, 12 steps) on 16 vCPUs (Intel Xeon), summing to 2.2 h.", "r²SCAN single point, 9 runs (spin-polarised): from 5.1 min (72 atoms, 80 k-points, cell with vacuum) to 28 min (72 atoms, 64 k-points, cell with vacuum) on 16 vCPUs, summing to 2.1 h.", "r²SCAN relaxation in a fixed cell, with its SCF unconverged (36 atoms, 44 k-points, spin-polarised, cell with vacuum, 3 steps): 83 min on 16 vCPUs (Intel Xeon).", "r²SCAN relaxation in a fixed cell (36 atoms, 44 k-points, spin-polarised, cell with vacuum, 15 steps): 4.1 h on 32 vCPUs (Intel Xeon).", "Together these used 223 vCPU-hours.", "These runs were for 6 cuts of its faces together."]}}